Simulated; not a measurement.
{"formula": "Ni3Pt4Zn2", "space_group": "C2/m", "property": "magnetocrystalline anisotropy and orbital moments", "method": {"name": "r²SCAN with spin–orbit coupling, in the projected form, by second variation, summed by tetrahedra, without the spins' canting", "program": "dft", "known_error": "On 20 ferromagnetic metals in our tests, given their measured structures and orders, it had the measured easy direction for 16 and the anisotropy constant within a factor of two for 10, but another order can reverse its sign. r²SCAN has no unique form for spins that can tilt. On 60 random magnets with small cells, in the DFT code but with smearing, older PAW data and coarser k-meshes, the spin–orbit part in its multicollinear form, which we trust less, differed from the projected form's by a median of 21%, and had the other sign for 6."}, "notes": ["The anisotropy field is 2K/M, the magnetic hardness is √(K/μ₀M²), and the bound on the energy product is for a coercivity as large as that field.", "With so heavy an element, second variation can be a third off a self-consistent result.", "The anisotropy is for 0 K, and includes the dipolar energy. We haven't tested the orbital moments against measurements.", "An element's sites are numbered as they come in the structure.", "The remaining notes are on the crystal's structure and ground state.", "r²SCAN can give a metal moments that are too large, or that the real one lacks, and can choose the wrong order."], "values": {"anisotropy_constant_MJ_per_m3": 2.67, "anisotropy_energy_meV_per_magnetic_atom": 0.67, "easy_axis": "[−0.29 0 1]", "hard_axis": "b", "direction_is_clear_of_the_k_point_error": true, "anisotropy_field_T": 25, "magnetic_hardness_parameter": 6.82, "bound_on_the_energy_product_kJ_per_m3": 14, "spin_magnetisation_T": 0.27, "orbital_moments_μB": {"spins along [−0.29 0 1]": {"Ni1": 0.033, "Ni2": 0.023, "Pt1": 0.062, "Pt2": 0.034}, "spins along [1 0 0.54]": {"Ni1": 0.029, "Ni2": 0.046, "Pt1": 0.038, "Pt2": 0.042}}}, "structure": {"cell": {"a": 8.184, "b": 3.832, "c": 7.953, "beta": 105.45}, "sites": [["Ni", "2a", 0, 0, 0], ["Ni", "4i", 0.339, 0, 0.4512], ["Pt", "4i", 0.0107, 0, 0.3355], ["Pt", "4i", 0.3379, 0, 0.1117], ["Zn", "4i", 0.3254, 0, 0.7718]], "relaxed_in": "r²SCAN", "starting_structure": "a calculated one from the Alexandria database"}, "ground_state": {"method": "r²SCAN", "program": "dft", "energy_above_hull_meV_per_atom": 46, "magnetic_order": "ferromagnetic"}, "notes_on_the_results": {"notes": ["Spin–orbit coupling is added to the collinear state by second variation. In r²SCAN the spin moments within atomic spheres are Ni1 0.98, Ni2 0.73, Pt1 0.16, Pt2 0.14 μB.", "The easiest direction is [−0.29 0 1]. Spins along [1 0 0.54] cost 0.67 meV per magnetic atom more, and along b, the hardest, 1.39. The barrier between the first two is K = 2.67 MJ/m³, to within about 0.12 from the k-points and how they are summed.", "In meV per magnetic atom, the energy along [1 0 0.54] less that along [−0.29 0 1] is made of +0.61 from spin–orbit coupling in second variation with smearing, +0.06 from removing the smearing and +0.00 from the dipolar fields between the atoms (without a sample's shape). Half the change in each element's spin–orbit energy is Ni −0.15, Pt +0.73, Zn −0.01. That splits what two elements cause together equally between them, and would add up to the first part if second order were exact.", "Orbital moments are means over a site's atoms, projected on orthogonalised (Löwdin) atomic orbitals, in second variation, and positive where parallel to the atom's spin.", "The dipolar part is summed over the spin density of the run without spin–orbit coupling. It leaves out each atom's field on itself, taking an atom to be all the points that lie nearest to it.", "In its projected form, r²SCAN sees the spin density only along the direction that is being tested, so a tilt of the spins away from that direction has no exchange field. Symmetry lets the spins cant when they lie along some of these directions. The projected form leaves out the energy of that canting, which can exceed the whole anisotropy, and reverse its sign.", "The finest k-mesh has 8,100 points. The directions' energies are summed on it by tetrahedra, which have no smearing but converge more slowly with the k-mesh. The density, the spin and orbital moments and the elements' shares have a Gaussian smearing of 0.1 eV. The PAW data and the cutoff, of 627 eV, are the defaults of the DFT code."]}, "run_times": {"this_property": ["r²SCAN single point (9 atoms, 300 k-points, spin-polarised): 39 s on 8 vCPUs (Intel Xeon).", "NumPy and SciPy, dipolar sum over the spin density: 5 s on 8 vCPUs (Intel Xeon).", "r²SCAN single point with force-theorem magnetic anisotropy, continued from the converged state, 3 runs (9 atoms, 300 k-points, spin-polarised): from 71 s to 12 min (8,100-point k-mesh for the non-self-consistent bands) on 8 vCPUs (Intel Xeon), summing to 17 min.", "Together these used 2.4 vCPU-hours."]}}